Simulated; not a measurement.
{"formula": "V2O5", "space_group": "Pmmn", "property": "core-level shift in X-ray photoemission", "of": {"line": "O 1s", "reference": "IrO₂, in space group 136"}, "method": {"name": "r²SCAN without spin–orbit coupling, with a core electron taken out of one atom in a supercell of 84 atoms, and the valence electrons relaxed (ΔSCF). Our own script subtracts the reference crystal's result", "program": "VASP 6.6.1, with our DFT code and pydefect 0.10.1 for a charged supercell's images", "known_error": "In our tests on 16 lines of oxides with a gap, 11 shifts were 0.4 to 1.5 eV above the measured ones, by 1.1 on average, and the others, which were Ti's and those of the narrow-gap Bi₂O₂Se, were up to 0.8 below them."}, "notes": ["The hole leaves the supercell charged. The screening part includes a correction of +0.39 eV for its periodic images, with the electrons' permittivity of 3.9 to 6.2 that our DFT code gives in r²SCAN.", "Counted from the valence band's top, as the known error's measurements of such crystals are too, a shift tells as much of that top as of the atom's charge. Counted from the Fermi level, as most spectra are, the line would lie higher by up to that top's real distance from the conduction band. The top is r²SCAN's, whose error differs between kinds of state, so a small shift between two crystals with unlike tops may be the functional's.", "The sites of O are numbered as the structure lists them, and a value without a site is the mean over its atoms.", "A positive shift is a higher binding energy than the reference's. The initial-state part is from the level's depth in the ground state, and the screening part is positive where the hole is screened less well than in the reference. Satellites, vibrations and surfaces are left out.", "The level's depth is from the crystal's own cell, and the screening part from two runs of the supercell with the same settings, with the hole and without. There the hole's atom is a species of its own, and the others may have softer PAW files.", "The reference was calculated at its measured structure.", "The remaining notes are on the crystal's structure and ground state.", "A real form can lie above another if it is made at high pressure or temperature. DFT can also misrank two forms, as r²SCAN puts rutile above anatase, and hcp Co above bcc.", "In our tests on thirteen oxides of pentavalent V, the gap in r²SCAN was from 13% narrower than the measured one to 30% wider, and more often wider."], "caution": "The crystal's structure or ground state is in some doubt; see the notes after the results.", "structure": {"origin_choice": 2, "cell": {"a": 3.535, "b": 11.563, "c": 4.222}, "sites": [["V", "4e", 0.25, 0.1018, 0.1119], ["O", "2a", 0.25, 0.25, 0.0065], ["O", "4e", 0.25, 0.1032, 0.4852], ["O", "4e", 0.25, 0.5687, 0.9962]], "relaxed_in": "r²SCAN+rVV10", "starting_structure": "a measured one from the Crystallography Open Database"}, "values": {"binding_energy_from_the_valence_band_top_eV": 527.92, "binding_energy_shift_eV": -2.08, "initial_state_part_eV": -3.0, "screening_part_eV": 0.93, "binding_energy_from_the_valence_band_top_by_site_eV": {"O1": 527.8, "O2": 528.07, "O3": 527.84}, "binding_energy_shift_by_site_eV": {"O1": -2.2, "O2": -1.93, "O3": -2.16}, "initial_state_part_by_site_eV": {"O1": -3.1, "O2": -2.81, "O3": -3.15}, "screening_part_by_site_eV": {"O1": 0.9, "O2": 0.87, "O3": 1.0}, "counted_from": "the valence band's top", "reference_counted_from": "the Fermi level"}, "ground_state": {"method": "r²SCAN+rVV10", "program": "our DFT code", "energy_above_hull_meV_per_atom": 13, "magnetic_order": "none"}, "notes_on_the_results": {"notes": ["The remaining notes are on the crystal's structure and ground state.", "The crystal's relaxation began in space group Pmn2_1 with 14 atoms in the primitive cell, and ended within 0.03 Å of the higher symmetry of space group Pmmn.", "The crystal lies 13 meV per atom above another structure of this formula, one from our own calculations in space group P4/n."]}, "run_times": {"this_property": ["Our DFT code, r²SCAN DFPT permittivity and Born charges with their ground state (14 atoms, 112 k-points, further k-points of its own for the field's response): 11 s on 16 vCPUs (AMD EPYC).", "pydefect, image-charge correction: 2 s on 4 vCPUs (AMD EPYC).", "Its runs, timed or not, include those on its reference."]}}